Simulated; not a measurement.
{"film": "amorphous In–Ga oxide (In:Ga = 1:2)", "defect": "an oxygen vacancy", "series": "Oxygen vacancies in amorphous In–Ga oxide (In:Ga = 1:2), from site to site", "method": "Plane-wave PAW DFT in our DFT code, at the one k-point (¼, ¼, ¼) and at the film's own fixed lattice. r²SCAN found the structures, with the middle of a smooth cutoff at 330 eV in the searches and then at 540 eV. HSE06, DD-PBE0 and HISS are single points at those structures, at 510 eV. DD-PBE0 has 1/ε∞ = 0.284 of exact exchange, by the film's calculated ε∞, and HISS is a double range-separated hybrid. An even number of electrons was relaxed without spin, and then tested for a lower magnetic state in r²SCAN, but in the hybrids only at saddles with a narrow gap. \"HSE06, relaxed\" is no single point, but has each structure converged again in HSE06. At each charge DFT relaxed starting structures about the site, and for a full shell that stayed there a learned potential proposed more. The lowest form at the site was taken, which needn't be the lowest in the cell. Where hops were searched, it then settled, step by step, into any lower minimum that it reaches with its electrons kept, either over less than 0.2 eV or, if that minimum is no hop away, by a way no higher than its lowest hop. Values are for the settled form unless they say otherwise. A vacancy lies at that O site of the perfect film which is left over when all O are matched to those by the least movement, so it can move while trapped electrons stay on some of the same metals. An ionised one often settles at another site, and its main level then includes that move. Annealing, which wasn't done, would let an ionised one find lower sites and the glass close up further about it, and so raise its levels. A formation energy has the Fermi level at the conduction edge, counts O from ½O₂ and H from ½H₂ at rest, and has Kumagai and Oba's correction for a charge's images. A level (q/q′) is the Fermi level at which those charges tie. Levels are counted from the same method's conduction edge in the perfect cell, with its atoms at rest, so a negative one is in the gap and a positive one in the band. That edge is at Γ, from a 2×2×2 mesh. Electrons that spread over more than a quarter of the atoms are the band's, and give no value. Atoms' shares and charges, lengths and harmonic wavenumbers are r²SCAN's. A free energy adds the ideal gas and three modes for each atom that comes or goes, and no other change in the film's vibrations or edges. To see whether the glass itself had relaxed, each full shell's form was undone, with any missing O put back in the best of up to 25 holes. A form one hop away wasn't, and may include such a gain. It's the end of one of the lowest few hops, and others may end lower. In, Ga and Zn count as bonded to O within 2.65, 2.35 and 2.5 Å, and to H within 2.45, 2.2 and 2.25. A bond to O is broken or made if it passes that by 0.15 Å on both sides. Coordinates are in Å from the O, the vacant site, the H or the middle of two H.", "film's_making": "The film is modelled by 8 cubic, periodic and stoichiometric cells of 180 atoms, with no surface and no hydrogen of their own. A learned potential cooled each from a melt, at 10 K/ps from 1,900 to 700 K, at no pressure. r²SCAN relaxed the cells to zero pressure, though a cube keeps a shear stress of about 1 GPa, and aged them: it put a vacancy (neutral, and +2) or a proton at each O, or a hydride beside each metal atom, relaxed, undid that and relaxed again, and kept any form that was over 0.04 eV lower with no O–O or metal–metal bond. A wider search can still find lower ones. A sputtered or ALD film isn't made so, and its structure may differ.", "known_errors": "At 34 sites r²SCAN's search was repeated with twice the effort and another seed. Of their 60 forms, 49 kept their energy within 0.05 eV. Seven came out lower, by up to 0.4 eV (about 30% of r²SCAN's gap), and four higher, by up to 0.75. Forms in five compositions were relaxed again in cells eight times as large, in r²SCAN at the lower cutoff and with no new search. Some bare vacancies then gave their electrons to the band, and fell by 0.4 to 1.5 eV (30% of r²SCAN's gap or more), so the small cell can hold forms that a film wouldn't. They were all three neutral ones whose filled level lay within 0.3 eV of the conduction edge, three of 13 from there to 0.7, and seven of nine at +1 within 0.6, but none of 13 deeper forms. With electrons kept at the defect, 39 levels moved by 0.05 eV (root mean square; 4% of that gap), and 81 formation energies by 0.06, but 20 others, in which more than five atoms move over 0.5 Å, by 0.18 (15%). At the same structures, 16 r²SCAN levels differed in VASP by 0.04 eV, and 40 formation energies by 0.07 (root mean squares; 3 and 5% of the gap). From each method's conduction edge, 29 levels lay on average 0.57 eV higher in r²SCAN than in the RPA with G₀W₀'s edge, and 0.40 higher in HSE06 (19 and 14% of G₀W₀'s gap). DD-PBE0's and HISS's differed from the RPA's by 2 and 5% of it (root mean squares), though their gaps are 17% wider. Where the ionised vacancy barely stays at its site, how far it settles depends on the search. ", "lab_check": "We found no measured thermodynamic level or formation energy of this defect in an amorphous film, so those and their trends with composition are unchecked. In crystalline ZnO, each method makes the vacancy deep, with no stable +1 charge, as is observed. Its filled level's depth there was 32% (1.0 eV) less than its absorption peak's energy in HSE06, which misses our bar of 0.8 eV, and 9 to 11% less in DD-PBE0 and HISS. With no bar set, 53 neutral vacancies' filled levels in amorphous InGaZnO₄ were compared with the mean optical depths of states in two sorts of transistor, which were put down to vacancies only by comparison with DFT. On average HSE06's were 17 and 31% too shallow, DD-PBE0's 36 and 13% too deep, and HISS's within 15%. HSE06's gap of amorphous InGaZnO₄ is 21% under measured ones, and DD-PBE0's and HISS's are 8 to 9% over.", "cell": {"atoms": "In24 Ga48 O108", "side_Å": 13.1, "film's_density_g/cm³": 5.82}, "site": "cell 4, site 120 (Ga3), an O that was chosen at random, apart from its cell's others", "that_O_in_the_perfect_film": {"its_metals_(and_how_many_O_each_has)": "Ga at 1.87 Å (4 O), Ga at 1.88 Å (4 O), Ga at 2.04 Å (6 O)", "Bader_charge_e": -1.31, "electron's_potential_energy_over_the_mean_at_O_eV": -0.26, "atoms_within_3.5_Å_xyz": "O 0.00 0.00 0.00; Ga -0.05 1.19 1.44; Ga -0.15 0.54 -1.80; Ga 0.90 -1.79 0.37; O 2.50 -0.90 -0.32; O 1.19 -0.84 2.48; Ga 2.66 0.86 -0.77; O 0.26 -2.62 -1.28; O 1.51 1.14 -2.29; O 2.00 2.20 0.24; O -1.73 0.82 2.29; O -1.14 -0.77 -2.65; O -1.10 2.70 0.71; O -0.54 -2.63 1.46; O -1.35 1.89 -2.10; Ga -1.54 -2.30 -1.62; O -3.42 0.41 -0.14; Ga -2.81 1.82 0.94"}, "cell's_gap_eV": {"r²SCAN": 1.86, "HSE06": 2.96, "DD-PBE0": 4.0, "HISS": 3.95, "HSE06, relaxed": 3.01}, "calculated_static_permittivity_in_the_correction": 12.8, "charges": [{"charge": "+2", "starting_structures": "30, of which 5 went to another place or bonding", "film's_change": {"furthest_move": "Ga by 1.24 Å", "move_over_0.5_Å": "3 Ga, 7 O and 2 In", "bonds_broken": "3 In–O and 2 Ga–O", "bonds_made": "2 In–O and 5 Ga–O"}, "atoms_within_3.5_Å_xyz": "Ga 0.16 1.20 1.83; O 1.79 1.46 0.93; O 2.20 -1.14 -0.28; Ga 2.40 0.67 -0.56; Ga 0.90 -2.40 0.21; O 1.34 1.49 -1.85; O -1.61 0.68 2.25; O -0.93 2.64 0.79; O 1.03 -0.59 2.69; O -0.48 -2.59 1.43; Ga 0.08 0.76 -3.00; O -1.03 -0.75 -2.84; O 0.12 -2.80 -1.41; Ga -1.61 -2.18 -1.74; O -3.22 0.36 -0.19; Ga -2.63 1.78 0.93; O -1.24 1.94 -2.39", "formation_energy_eV": {"r²SCAN": 3.9, "HSE06": 4.02, "DD-PBE0": 4.92, "HISS": 4.99, "HSE06, relaxed": 4.06}, "of_which_the_images'_correction_in_r²SCAN_eV": 0.38, "a_lower_form_one_hop_away": {"hop": "the vacancy moves", "barrier_in_r²SCAN_eV": 0.78, "formation_energy_eV": {"r²SCAN": 3.03, "HSE06": 3.31, "DD-PBE0": 4.24, "HISS": 4.36, "HSE06, relaxed": 3.34}}}, {"charge": "+1", "starting_structures": "2, of which 1 gave electrons to the conduction band", "trapped_electrons": {"of_the_highest_filled_level": "Ga with 3 O has 29% (and gains 0.45 e), Ga with 4 O has 12% (and gains 0.19 e)", "closest_of_those_metals": "Ga–Ga at 3.47 Å, against 3.31 in the perfect film"}, "film's_change": {"furthest_move": "O by 0.71 Å", "move_over_0.5_Å": "1 O", "bonds_broken": "1 Ga–O", "bonds_made": "1 Ga–O"}, "trapped_electrons'_Kohn–Sham_level_eV": {"r²SCAN": -0.75, "HSE06": -1.24, "DD-PBE0": -2.14, "HISS": -1.77, "HSE06, relaxed": -1.31}, "formation_energy_eV": {"r²SCAN": 5.19, "HSE06": 5.34, "DD-PBE0": 5.86, "HISS": 6.15, "HSE06, relaxed": 5.29}, "of_which_the_images'_correction_in_r²SCAN_eV": 0.11}, {"charge": "0", "starting_structures": "34, of which 9 gave electrons to the conduction band", "trapped_electrons": {"of_the_highest_filled_level": "Ga with 3 O has 20% (and gains 0.61 e), Ga with 3 O has 20% (and gains 0.61 e)", "closest_of_those_metals": "Ga–Ga at 2.67 Å, against 3.31 in the perfect film"}, "film's_change": {"furthest_move": "Ga by 0.35 Å", "bonds_broken": "1 Ga–O"}, "atoms_within_3.5_Å_xyz": "Ga -0.20 0.66 -1.47; Ga -0.09 1.28 1.12; Ga 1.00 -2.02 0.51; O 2.37 -0.87 -0.18; O -1.11 -0.69 -2.46; Ga 2.64 0.84 -0.78; O -1.73 0.86 2.16; O 0.28 -2.63 -1.20; O 1.46 1.11 -2.26; O 1.24 -1.00 2.45; O 2.07 2.25 0.19; O -0.53 -2.66 1.49; Ga -1.51 -2.27 -1.54; O -1.19 2.86 0.68; O -1.37 1.96 -2.13; O 0.87 1.91 2.59; O -3.42 0.47 -0.19", "trapped_electrons'_Kohn–Sham_level_eV": {"r²SCAN": -1.45, "HSE06": -2.13, "DD-PBE0": -3.07, "HISS": -2.78, "HSE06, relaxed": -2.19}, "formation_energy_eV": {"r²SCAN": 4.52, "HSE06": 4.3, "DD-PBE0": 4.36, "HISS": 4.68, "HSE06, relaxed": 4.3}}], "level_(+2/0)_from_the_conduction_edge_eV": {"r²SCAN": 0.31, "HSE06": 0.14, "DD-PBE0": -0.28, "HISS": -0.16, "HSE06, relaxed": 0.12}, "that_level_with_the_lower_forms_one_hop_away_eV": {"r²SCAN": 0.75, "HSE06": 0.5, "DD-PBE0": 0.06, "HISS": 0.16, "HSE06, relaxed": 0.48}, "stable_charge_at_the_conduction_edge,_before_any_hop": {"r²SCAN": "+2", "HSE06": "+2", "DD-PBE0": "0", "HISS": "0", "HSE06, relaxed": "+2"}, "those_methods_agree_on_it": false, "levels_with_every_charge_at_the_chosen_site_eV": {"(+2/+1)": {"r²SCAN": 1.29, "HSE06": 1.32, "DD-PBE0": 0.94, "HISS": 1.16, "HSE06, relaxed": 1.23}, "(+1/0)": {"r²SCAN": -0.67, "HSE06": -1.04, "DD-PBE0": -1.5, "HISS": -1.47, "HSE06, relaxed": -0.99}}, "correlation_energy_U_there,_the_second_electron's_level_less_the_first's_eV": {"r²SCAN": -1.95, "HSE06": -2.36, "DD-PBE0": -2.44, "HISS": -2.63, "HSE06, relaxed": -2.22}, "notes": ["At charge +2, the film doesn't go back once the defect is undone, but in r²SCAN stays 0.55 eV over where it began.", "In DD-PBE0 and HISS, the other charge is the stable one after that hop."], "note_on_the_runs": "A run of rough relaxations has up to four, with the time of all and the steps of the longest.", "run_times": ["rough r²SCAN relaxations of a search, in our DFT code, 25 runs (179 to 180 atoms): 59 to 1,053 s each on 8 vCPUs (AMD EPYC).", "relaxations with a learned potential, and not DFT, 2 runs (179 atoms): 7 to 8 s each on one shared H100.", "r²SCAN relaxation and single point, in our DFT code, 4 runs (179 to 180 atoms): 161 to 530 s each on 8 vCPUs (AMD EPYC, Intel Xeon).", "single points in HSE06, DD-PBE0, HISS, with the search for lower states, in our DFT code, 2 runs (179 atoms): 1,441 to 3,219 s each on 16 vCPUs (Intel Xeon).", "HSE06 relaxation and single point, in our DFT code, 2 runs (179 atoms): 647 to 1,159 s each on 16 vCPUs (Intel Xeon).", "rough r²SCAN relaxations of a search, in our DFT code, 2 runs (179 atoms): 379 to 531 s each on 4 vCPUs (AMD EPYC, Intel Xeon).", "single points in HSE06, DD-PBE0, HISS, with the search for lower states, in our DFT code (179 atoms): 77 s on one H100.", "HSE06 relaxation and single point, in our DFT code (179 atoms): 51 s on one H100.", "the molecule O₂ in each method, in our DFT code (2 atoms): 44 s on one H200.", "r²SCAN force constants by finite differences, in our DFT code (180 atoms): 234 s on 8 vCPUs (AMD EPYC).", "rough r²SCAN relaxations of a search, in our DFT code (180 atoms): 8 s on one H200.", "r²SCAN relaxation and single point, in our DFT code (180 atoms): 12 s on one H200.", "single points in HSE06, DD-PBE0, HISS, with the search for lower states, in our DFT code (180 atoms): 38 s on one H200.", "HSE06 relaxation and single point, in our DFT code (180 atoms): 19 s on one H200.", "single points in r²SCAN, HSE06, DD-PBE0, HISS, with the search for lower states, in our DFT code (180 atoms): 125 s on one H200.", "single points in HSE06, with the search for lower states, in our DFT code (180 atoms): 38 s on one H200."]}